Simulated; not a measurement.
{"formula": "Zr3Co2", "space_group": "Immm", "property": "Bader charges", "method": {"name": "r²SCAN, with Bader's analysis of the density", "program": "our DFT code", "known_error": "In our tests on over 100 crystals, our DFT code's and VASP's mean charges of an element differed by 0.01 e in the median, and by about 0.3 e at most, in perchlorates, where our DFT code's match a calculation with all the electrons."}, "notes": ["Sites are numbered by element in the order of the structure's list, and are given only where an element's atoms differ by 0.05 e or more.", "A Bader charge is not an oxidation state: in a salt it's usually smaller, and in an alloy it also counts how the atoms share the space.", "Our own script averages the atoms' charges, and gives any maximum of the density on a bond between two like atoms of a non-metal or metalloid to those atoms.", "Electrons between the atoms, as in an electride, count as an atom's unless the density has a maximum there.", "The remaining notes are on the crystal's structure and ground state.", "r²SCAN puts the magnetic metals Cr, Fe and Co too low in energy beside many of their compounds, so one that has been made can seem unstable, most of all where that element is among its competing phases."], "caution": "The crystal's structure or ground state is in some doubt; see the notes after the results.", "structure": {"cell": {"a": 3.89, "b": 5.474, "c": 8.229}, "sites": [["Zr", "2a", 0, 0, 0], ["Zr", "4j", 0.5, 0, 0.3015], ["Co", "4h", 0, 0.2221, 0.5]], "relaxed_in": "r²SCAN", "starting_structure": "a calculated one from the Alexandria database"}, "values": {"mean_charges_e": {"Zr": 1.09, "Co": -1.64}, "charges_of_unlike_sites_e": {"Zr1": 0.73, "Zr2": 1.27}, "mean_basin_volumes_Å3": {"Zr": 16.3, "Co": 19.3}}, "ground_state": {"method": "r²SCAN", "program": "our DFT code", "energy_above_hull_meV_per_atom": 141, "magnetic_order": "antiferromagnetic", "kind_of_order_is_decided_in_this_method": false}, "notes_on_the_results": {"notes": ["The remaining notes are on the crystal's structure and ground state.", "The magnetic order is undecided, since the lowest states are too close to rank with confidence. DFT often gives a metal weak moments that the real one lacks, so this one's may not be real."]}, "run_times": {"this_property": ["Our DFT code, r²SCAN single point with Bader charges (10 atoms, 540 k-points, spin-polarised): 20 s on 16 vCPUs (AMD EPYC)."]}}